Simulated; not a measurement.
{"formula": "K3Mg2CoF9", "space_group": "P-3m1", "property": "band gap", "method": {"name": "HSE06, without phonons or spin–orbit coupling", "program": "dft", "known_error": "In our tests on 44 magnetic insulators of 3d metals, HSE06 missed the measured gap, mostly an edge of absorption, by 0.7 eV on average, and was usually too wide."}, "notes": ["The least direct gap is taken within one spin.", "Excitations within a partly filled d shell can absorb light far below this gap.", "The remaining notes are on the crystal's structure and ground state.", "r²SCAN+U can choose the wrong magnetic order, or give one to a crystal that really has none."], "caution": "The crystal's structure or ground state is in some doubt; see the notes after the results.", "structure": {"cell": {"a": 5.67, "c": 6.943}, "sites": [["K", "1a", 0, 0, 0], ["K", "2d", "1/3", "2/3", 0.3366], ["Mg", "2d", "1/3", "2/3", 0.8376], ["Co", "1b", 0, 0, 0.5], ["F", "3e", 0.5, 0, 0], ["F", "6i", 0.1695, 0.8305, 0.6699]], "relaxed_in": "r²SCAN+U (U = 2.3 eV on Co)", "starting_structure": "a calculated one from the Alexandria database"}, "values": {"band_gap_eV": 5.1, "gap_type": "indirect", "valence_top_at": "L", "conduction_bottom_at": "Γ", "least_direct_gap_eV": 5.15, "least_direct_gap_at": "M", "sizes_of_the_largest_moments_within_atomic_spheres_μB": {"Co": 2.66}}, "ground_state": {"method": "r²SCAN+U", "program": "dft", "energy_above_hull_meV_per_atom": 1, "band_gap_eV": 3.92, "magnetic_order": "ferromagnetic", "kind_of_order_is_decided_in_this_method": false}, "notes_on_the_results": {"notes": ["Both edges belong to the minority spin.", "The remaining notes are on the crystal's structure and ground state.", "The magnetic order is undecided, since the lowest states are too close to rank with confidence."]}, "run_times": {"this_property": ["HSE06 single point with band energies (15 atoms, 36 k-points, bands at 3 k-points, spin-polarised): 33 s on 16 vCPUs (AMD EPYC)."]}}